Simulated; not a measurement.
{"material": "amorphous B₀.₇In₀.₃O₁.₅ on GaN", "family": "amorphous insulators on GaN and silicon carbide", "design": {"channel": "GaN", "host": "B", "guest": "In", "share": 0.3, "nitrogen": 0}, "what": "one periodic stack of amorphous B₀.₇In₀.₃O₁.₅ and GaN(0001), with two interfaces", "formula": "Ga120In16B38H18N120O90", "method": "Quenched from the melt with the learned potential PET-MAD, and partly relaxed in r²SCAN with the channel's inner planes held. The barriers use this stack's line-up, HSE06 edges for the channel, and dielectric-dependent PBE0 edges for the vibrating glass. The channel is two mirrored halves, whose backs are capped with hydrogen and face each other across a gap.", "check_against_measurements": {"summary": "Barriers for holes were compared with 18 photoemission values from three groups, mostly of simple oxides on GaN. A change of insulator within one group's values was 0.63 eV off, against 1.03 eV for predicting no change, but among the metal oxides alone it was hardly better than predicting no change. Barriers for electrons failed the same check (1.6 eV off, no better than no change), and oxynitrides, the interface's own dipole and the other properties are unchecked.", "properties": {"barrier for holes": {"bar": "missed, with an error in a change of 0.63 eV, where 0.5 was allowed and predicting no change gives 1.03", "least_change_taken_as_resolved": "0.65 eV"}}, "failed": {"barrier for electrons": "an error in a change of 1.63 eV, against a bar of 0.50 and 1.60 for predicting no change"}}, "known_limit": "Against 12 measured cases on GaN and SiC, ten of this method's conduction edges were within about 0.8 eV, as often high as low. MgO's was about 3 eV too low, and that of an oxide of Al and Ti 1.5 eV too high. So a change in the barrier for electrons between insulators was no better than predicting none.", "caveats": ["By our own rule, a cell is partly crystallised if its cations' strongest Bragg peak is over half a perfect crystal's. Glassy ones have 0.15 to 0.4 of it, and some lie between.", "The hybrid's gaps of these glasses can miss those of real films by about 2 eV either way. Silica's is 9.9 eV against a measured 8.9 (Afanas'ev and Stesmans, 2000), and MgO's barriers on GaN are 2.3 eV for holes and 0.1 for electrons, against a measured 1.2 and 2.8 (Supardan and colleagues, 2019)."], "quench_ps": 13.8, "partly_crystallised": false, "strongest_bragg_peak_of_the_cations": 0.162, "barriers_ev": {"electrons": 0.351, "holes": 2.842}, "r2scan_gap_at_one_k_point_ev": 2.073, "largest_force_left_ev_angstrom": 0.351, "structure_from_learned_potential": {"lattice_angstrom": [[9.567, 5.524, 0.0], [-9.567, 5.524, 0.0], [0.0, 0.0, 47.107]], "sites_fractional": [["Ga", 0.9926, 0.4969, 0.5954], ["Ga", 0.1559, 0.8323, 0.5975], ["Ga", 0.9909, 0.9979, 0.5957], ["Ga", 0.1586, 0.3299, 0.5963], ["Ga", 0.3247, 0.6582, 0.5971], ["Ga", 0.3257, 0.1614, 0.5961], ["Ga", 0.4894, 0.4962, 0.5976], ["Ga", 0.6595, 0.8295, 0.5952], ["Ga", 0.4975, 0.9984, 0.5956], ["Ga", 0.6636, 0.3321, 0.5955], ["Ga", 0.8243, 0.6638, 0.5943], ["Ga", 0.8301, 0.163, 0.5964], ["N", 0.1612, 0.6667, 0.5837], ["N", 0.3274, 0.9939, 0.5825], ["N", 0.1599, 0.1647, 0.5823], ["N", 0.3243, 0.4949, 0.5812], ["N", 0.4904, 0.8263, 0.5825], ["N", 0.4937, 0.33, 0.5833], ["N", 0.6554, 0.6606, 0.5818], ["N", 0.8242, 0.9956, 0.5812], ["N", 0.665, 0.1648, 0.5819], ["N", 0.8287, 0.4982, 0.5812], ["N", 0.9914, 0.8325, 0.5816], ["N", 0.9947, 0.3316, 0.5819], ["Ga", 0.1666, 0.6671, 0.5416], ["Ga", 0.3325, 0.9987, 0.5411], ["Ga", 0.1657, 0.1669, 0.541], ["Ga", 0.3324, 0.4995, 0.5408], ["Ga", 0.4985, 0.8318, 0.5411], ["Ga", 0.499, 0.3333, 0.5414], ["Ga", 0.6645, 0.6656, 0.5408], ["Ga", 0.8322, 0.9996, 0.5406], ["Ga", 0.6671, 0.1664, 0.5409], ["Ga", 0.833, 0.4995, 0.5404], ["Ga", 0.9992, 0.8336, 0.5407], ["Ga", 0.9997, 0.333, 0.5409], ["N", 0.0, 0.5, 0.5269], ["N", 0.1667, 0.8333, 0.5269], ["N", 0.0, 0.0, 0.5269], ["N", 0.1667, 0.3333, 0.5269], ["N", 0.3333, 0.6667, 0.5269], ["N", 0.3333, 0.1667, 0.5269], ["N", 0.5, 0.5, 0.5269], ["N", 0.6667, 0.8333, 0.5269], ["N", 0.5, 0.0, 0.5269], ["N", 0.6667, 0.3333, 0.5269], ["N", 0.8333, 0.6667, 0.5269], ["N", 0.8333, 0.1667, 0.5269], ["Ga", 0.0, 0.5, 0.4853], ["Ga", 0.1667, 0.8333, 0.4853], ["Ga", 0.0, 0.0, 0.4853], ["Ga", 0.1667, 0.3333, 0.4853], ["Ga", 0.3333, 0.6667, 0.4853], ["Ga", 0.3333, 0.1667, 0.4853], ["Ga", 0.5, 0.5, 0.4853], ["Ga", 0.6667, 0.8333, 0.4853], ["Ga", 0.5, 0.0, 0.4853], ["Ga", 0.6667, 0.3333, 0.4853], ["Ga", 0.8333, 0.6667, 0.4853], ["Ga", 0.8333, 0.1667, 0.4853], ["N", 0.1667, 0.6667, 0.4718], ["N", 0.3333, 1.0, 0.4718], ["N", 0.1667, 0.1667, 0.4718], ["N", 0.3333, 0.5, 0.4718], ["N", 0.5, 0.8333, 0.4718], ["N", 0.5, 0.3333, 0.4718], ["N", 0.6667, 0.6667, 0.4718], ["N", 0.8333, 1.0, 0.4718], ["N", 0.6667, 0.1667, 0.4718], ["N", 0.8333, 0.5, 0.4718], ["N", 0.0, 0.8333, 0.4718], ["N", 1.0, 0.3333, 0.4718], ["Ga", 0.1667, 0.6667, 0.4302], ["Ga", 0.3333, 1.0, 0.4302], ["Ga", 0.1667, 0.1667, 0.4302], ["Ga", 0.3333, 0.5, 0.4302], ["Ga", 0.5, 0.8333, 0.4302], ["Ga", 0.5, 0.3333, 0.4302], ["Ga", 0.6667, 0.6667, 0.4302], ["Ga", 0.8333, 1.0, 0.4302], ["Ga", 0.6667, 0.1667, 0.4302], ["Ga", 0.8333, 0.5, 0.4302], ["Ga", 0.0, 0.8333, 0.4302], ["Ga", 1.0, 0.3333, 0.4302], ["N", 0.0, 0.5, 0.4166], ["N", 0.1667, 0.8333, 0.4166], ["N", 0.0, 0.0, 0.4166], ["N", 0.1667, 0.3333, 0.4166], ["N", 0.3333, 0.6667, 0.4166], ["N", 0.3333, 0.1667, 0.4166], ["N", 0.5, 0.5, 0.4166], ["N", 0.6667, 0.8333, 0.4166], ["N", 0.5, 0.0, 0.4166], ["N", 0.6667, 0.3333, 0.4166], ["N", 0.8333, 0.6667, 0.4166], ["N", 0.8333, 0.1667, 0.4166], ["Ga", 0.0, 0.5, 0.3751], ["Ga", 0.1667, 0.8333, 0.3751], ["Ga", 0.0, 0.0, 0.3751], ["Ga", 0.1667, 0.3333, 0.3751], ["Ga", 0.3333, 0.6667, 0.3751], ["Ga", 0.3333, 0.1667, 0.3751], ["Ga", 0.5, 0.5, 0.3751], ["Ga", 0.6667, 0.8333, 0.3751], ["Ga", 0.5, 0.0, 0.3751], ["Ga", 0.6667, 0.3333, 0.3751], ["Ga", 0.8333, 0.6667, 0.3751], ["Ga", 0.8333, 0.1667, 0.3751], ["N", 0.1667, 0.6667, 0.3615], ["N", 0.3333, 1.0, 0.3615], ["N", 0.1667, 0.1667, 0.3615], ["N", 0.3333, 0.5, 0.3615], ["N", 0.5, 0.8333, 0.3615], ["N", 0.5, 0.3333, 0.3615], ["N", 0.6667, 0.6667, 0.3615], ["N", 0.8333, 1.0, 0.3615], ["N", 0.6667, 0.1667, 0.3615], ["N", 0.8333, 0.5, 0.3615], ["N", 0.0, 0.8333, 0.3615], ["N", 1.0, 0.3333, 0.3615], ["H", 0.3333, 1.0, 0.3398], ["H", 0.1667, 0.1667, 0.3398], ["H", 0.3333, 0.5, 0.3398], ["H", 0.5, 0.8333, 0.3398], ["H", 0.6667, 0.6667, 0.3398], ["H", 0.6667, 0.1667, 0.3398], ["H", 0.8333, 0.5, 0.3398], ["H", 0.0, 0.8333, 0.3398], ["H", 1.0, 0.3333, 0.3398], ["Ga", 0.0056, 0.5082, 0.0005], ["Ga", 0.1649, 0.8307, 0.9996], ["Ga", 0.0042, 0.0039, 0.9995], ["Ga", 0.1614, 0.3338, 0.9965], ["Ga", 0.3367, 0.6724, 0.0001], ["Ga", 0.3312, 0.165, 0.9998], ["Ga", 0.4975, 0.5004, 0.0042], ["Ga", 0.6705, 0.8352, 0.999], ["Ga", 0.5099, 0.009, 0.9985], ["Ga", 0.6673, 0.3336, 0.0019], ["Ga", 0.8343, 0.6662, 0.0], ["Ga", 0.8518, 0.1753, 0.9998], ["N", 0.1719, 0.672, 0.0149], ["N", 0.3362, 0.9996, 0.0121], ["N", 0.1676, 0.1721, 0.0131], ["N", 0.3296, 0.5019, 0.0136], ["N", 0.5067, 0.8405, 0.0126], ["N", 0.4979, 0.3302, 0.0144], ["N", 0.6681, 0.668, 0.0141], ["N", 0.8366, 0.0007, 0.0131], ["N", 0.6789, 0.1714, 0.0136], ["N", 0.8339, 0.5008, 0.0139], ["N", 0.9995, 0.835, 0.0136], ["N", 0.0074, 0.3458, 0.0149], ["Ga", 0.1673, 0.6673, 0.0553], ["Ga", 0.3337, 0.9994, 0.0542], ["Ga", 0.1666, 0.1682, 0.0544], ["Ga", 0.3308, 0.4998, 0.0549], ["Ga", 0.5012, 0.8345, 0.0544], ["Ga", 0.4993, 0.332, 0.0556], ["Ga", 0.6679, 0.6679, 0.0552], ["Ga", 0.8338, 1.0, 0.0546], ["Ga", 0.6689, 0.1669, 0.0549], ["Ga", 0.834, 0.5003, 0.0551], ["Ga", 0.0001, 0.8338, 0.0548], ["Ga", 0.0016, 0.3353, 0.0552], ["N", 0.0, 0.5, 0.0687], ["N", 0.1667, 0.8333, 0.0687], ["N", 0.0, 0.0, 0.0687], ["N", 0.1667, 0.3333, 0.0687], ["N", 0.3333, 0.6667, 0.0687], ["N", 0.3333, 0.1667, 0.0687], ["N", 0.5, 0.5, 0.0687], ["N", 0.6667, 0.8333, 0.0687], ["N", 0.5, 0.0, 0.0687], ["N", 0.6667, 0.3333, 0.0687], ["N", 0.8333, 0.6667, 0.0687], ["N", 0.8333, 0.1667, 0.0687], ["Ga", 0.0, 0.5, 0.1103], ["Ga", 0.1667, 0.8333, 0.1103], ["Ga", 0.0, 0.0, 0.1103], ["Ga", 0.1667, 0.3333, 0.1103], ["Ga", 0.3333, 0.6667, 0.1103], ["Ga", 0.3333, 0.1667, 0.1103], ["Ga", 0.5, 0.5, 0.1103], ["Ga", 0.6667, 0.8333, 0.1103], ["Ga", 0.5, 0.0, 0.1103], ["Ga", 0.6667, 0.3333, 0.1103], ["Ga", 0.8333, 0.6667, 0.1103], ["Ga", 0.8333, 0.1667, 0.1103], ["N", 0.1667, 0.6667, 0.1239], ["N", 0.3333, 1.0, 0.1239], ["N", 0.1667, 0.1667, 0.1239], ["N", 0.3333, 0.5, 0.1239], ["N", 0.5, 0.8333, 0.1239], ["N", 0.5, 0.3333, 0.1239], ["N", 0.6667, 0.6667, 0.1239], ["N", 0.8333, 1.0, 0.1239], ["N", 0.6667, 0.1667, 0.1239], ["N", 0.8333, 0.5, 0.1239], ["N", 0.0, 0.8333, 0.1239], ["N", 1.0, 0.3333, 0.1239], ["Ga", 0.1667, 0.6667, 0.1654], ["Ga", 0.3333, 1.0, 0.1654], ["Ga", 0.1667, 0.1667, 0.1654], ["Ga", 0.3333, 0.5, 0.1654], ["Ga", 0.5, 0.8333, 0.1654], ["Ga", 0.5, 0.3333, 0.1654], ["Ga", 0.6667, 0.6667, 0.1654], ["Ga", 0.8333, 1.0, 0.1654], ["Ga", 0.6667, 0.1667, 0.1654], ["Ga", 0.8333, 0.5, 0.1654], ["Ga", 0.0, 0.8333, 0.1654], ["Ga", 1.0, 0.3333, 0.1654], ["N", 0.0, 0.5, 0.179], ["N", 0.1667, 0.8333, 0.179], ["N", 0.0, 0.0, 0.179], ["N", 0.1667, 0.3333, 0.179], ["N", 0.3333, 0.6667, 0.179], ["N", 0.3333, 0.1667, 0.179], ["N", 0.5, 0.5, 0.179], ["N", 0.6667, 0.8333, 0.179], ["N", 0.5, 0.0, 0.179], ["N", 0.6667, 0.3333, 0.179], ["N", 0.8333, 0.6667, 0.179], ["N", 0.8333, 0.1667, 0.179], ["Ga", 0.0, 0.5, 0.2205], ["Ga", 0.1667, 0.8333, 0.2205], ["Ga", 0.0, 0.0, 0.2205], ["Ga", 0.1667, 0.3333, 0.2205], ["Ga", 0.3333, 0.6667, 0.2205], ["Ga", 0.3333, 0.1667, 0.2205], ["Ga", 0.5, 0.5, 0.2205], ["Ga", 0.6667, 0.8333, 0.2205], ["Ga", 0.5, 0.0, 0.2205], ["Ga", 0.6667, 0.3333, 0.2205], ["Ga", 0.8333, 0.6667, 0.2205], ["Ga", 0.8333, 0.1667, 0.2205], ["N", 0.1667, 0.6667, 0.2341], ["N", 0.3333, 1.0, 0.2341], ["N", 0.1667, 0.1667, 0.2341], ["N", 0.3333, 0.5, 0.2341], ["N", 0.5, 0.8333, 0.2341], ["N", 0.5, 0.3333, 0.2341], ["N", 0.6667, 0.6667, 0.2341], ["N", 0.8333, 1.0, 0.2341], ["N", 0.6667, 0.1667, 0.2341], ["N", 0.8333, 0.5, 0.2341], ["N", 0.0, 0.8333, 0.2341], ["N", 1.0, 0.3333, 0.2341], ["H", 0.3333, 1.0, 0.2558], ["H", 0.1667, 0.1667, 0.2558], ["H", 0.3333, 0.5, 0.2558], ["H", 0.5, 0.8333, 0.2558], ["H", 0.6667, 0.6667, 0.2558], ["H", 0.6667, 0.1667, 0.2558], ["H", 0.8333, 0.5, 0.2558], ["H", 0.0, 0.8333, 0.2558], ["H", 1.0, 0.3333, 0.2558], ["O", 0.7582, 0.9634, 0.7625], ["O", 0.9881, 0.7029, 0.7356], ["O", 0.0698, 0.7856, 0.6329], ["B", 0.7743, 0.2377, 0.8094], ["B", 0.9173, 0.0721, 0.647], ["O", 0.3351, 0.7758, 0.9148], ["In", 0.8161, 0.6782, 0.7109], ["O", 0.3825, 0.1301, 0.6755], ["O", 0.0601, 0.5075, 0.681], ["B", 0.4998, 0.4708, 0.8323], ["O", 0.5783, 0.359, 0.6752], ["O", 0.9147, 0.764, 0.6684], ["O", 0.4801, 0.3831, 0.8542], ["O", 0.8966, 0.309, 0.8231], ["O", 0.6283, 0.6077, 0.7664], ["O", 0.5411, 0.4468, 0.8068], ["O", 0.7755, 0.5324, 0.8457], ["B", 0.9978, 0.4506, 0.8256], ["B", 0.2055, 0.7428, 0.9044], ["In", 0.7654, 0.796, 0.7892], ["B", 0.1208, 0.2219, 0.8552], ["In", 0.332, 0.97, 0.8626], ["O", 0.3157, 0.6601, 0.7274], ["O", 0.1361, 0.9482, 0.7324], ["O", 0.0384, 0.473, 0.8572], ["O", 0.2182, 0.7948, 0.7177], ["B", 0.4414, 0.2684, 0.6813], ["O", 0.2031, 0.0568, 0.8731], ["In", 0.6497, 0.4978, 0.937], ["B", 0.9672, 0.3956, 0.8811], ["B", 0.4749, 0.6963, 0.8233], ["B", 0.0802, 0.6579, 0.9494], ["O", 0.7036, 0.8365, 0.9606], ["In", 0.278, 0.6739, 0.6805], ["O", 0.6377, 0.7172, 0.6787], ["In", 0.4955, 0.1878, 0.7854], ["In", 0.0606, 0.2725, 0.9303], ["O", 0.5617, 0.1959, 0.7195], ["O", 0.8281, 0.6404, 0.9611], ["In", 0.0483, 0.313, 0.6741], ["In", 0.0761, 0.0992, 0.7949], ["O", 0.4719, 0.578, 0.8373], ["O", 0.0284, 0.531, 0.962], ["B", 0.1142, 0.8184, 0.7269], ["In", 0.9226, 0.813, 0.9339], ["B", 0.3843, 0.4484, 0.6933], ["O", 0.9612, 0.5522, 0.8147], ["B", 0.4575, 0.9009, 0.6522], ["O", 0.5343, 0.9996, 0.6332], ["O", 0.4941, 0.4954, 0.9652], ["O", 0.1617, 0.156, 0.9229], ["O", 0.6397, 0.3138, 0.9623], ["B", 0.6356, 0.757, 0.9372], ["O", 0.3563, 0.3151, 0.6921], ["O", 0.4835, 0.5444, 0.7113], ["B", 0.1748, 0.4643, 0.7855], ["B", 0.3787, 0.4219, 0.9476], ["O", 0.3112, 0.6079, 0.6356], ["O", 0.0749, 0.3997, 0.7645], ["O", 0.1169, 0.7845, 0.9621], ["B", 0.3129, 0.4798, 0.6421], ["In", 0.0527, 0.7367, 0.7848], ["O", 0.2986, 0.4831, 0.678], ["O", 0.2145, 0.7212, 0.7664], ["O", 0.5189, 0.8366, 0.6689], ["O", 0.8554, 0.6773, 0.804], ["O", 0.7584, 0.1454, 0.7884], ["O", 0.3893, 0.0362, 0.8209], ["O", 0.2468, 0.386, 0.957], ["B", 0.6107, 0.7944, 0.6587], ["B", 0.9707, 0.5087, 0.6602], ["O", 0.2974, 0.1486, 0.9611], ["O", 0.8811, 0.1609, 0.6338], ["O", 0.9801, 0.2684, 0.7208], ["O", 0.6695, 0.8225, 0.6336], ["O", 0.2105, 0.3382, 0.8724], ["B", 0.0071, 0.9241, 0.7424], ["O", 0.0837, 0.6672, 0.9198], ["O", 0.9748, 0.2059, 0.9693], ["B", 0.0644, 0.0136, 0.8808], ["O", 0.0508, 0.1737, 0.7566], ["O", 0.1774, 0.3526, 0.6363], ["O", 0.9805, 0.4718, 0.6339], ["O", 0.5588, 0.761, 0.8006], ["O", 0.7125, 0.2428, 0.6774], ["O", 0.1457, 0.238, 0.8274], ["O", 0.7033, 0.7034, 0.9212], ["B", 0.5635, 0.0911, 0.7359], ["O", 0.0431, 0.4015, 0.9037], ["O", 0.9813, 0.8989, 0.8955], ["In", 0.4625, 0.6602, 0.7581], ["B", 0.0496, 0.8469, 0.6559], ["B", 0.7465, 0.3152, 0.9067], ["B", 0.0416, 0.2857, 0.7474], ["B", 0.3944, 0.7393, 0.9365], ["O", 0.7703, 0.6078, 0.6309], ["O", 0.3836, 0.7256, 0.8362], ["O", 0.0209, 0.1035, 0.8695], ["O", 0.5036, 0.0371, 0.7599], ["O", 0.0453, 0.995, 0.9603], ["O", 0.8544, 0.0053, 0.8078], ["O", 0.5599, 0.0647, 0.9612], ["O", 0.8678, 0.5378, 0.6692], ["In", 0.8365, 0.0418, 0.7207], ["B", 0.7912, 0.042, 0.7864], ["O", 0.9305, 0.0944, 0.6768], ["O", 0.1987, 0.7806, 0.8776], ["O", 0.133, 0.4847, 0.8125], ["O", 0.6616, 0.0746, 0.7167], ["O", 0.4313, 0.4727, 0.6348], ["In", 0.2541, 0.5265, 0.8518], ["B", 0.6332, 0.1942, 0.9504], ["O", 0.5073, 0.7285, 0.9279], ["O", 0.9815, 0.9007, 0.7711], ["O", 0.2702, 0.1002, 0.7893], ["O", 0.4239, 0.4027, 0.9217], ["O", 0.3379, 0.7086, 0.9625], ["B", 0.5826, 0.4763, 0.7783], ["B", 0.6528, 0.3072, 0.6605], ["B", 0.8558, 0.5823, 0.8233], ["O", 0.1459, 0.9561, 0.671], ["O", 0.4811, 0.1641, 0.8798], ["B", 0.2666, 0.0586, 0.6585], ["O", 0.9633, 0.9939, 0.6342], ["O", 0.3211, 0.8493, 0.658], ["O", 0.5757, 0.3712, 0.7633], ["O", 0.6981, 0.4056, 0.9046], ["B", 0.1724, 0.1002, 0.9483], ["O", 0.6046, 0.7801, 0.7255], ["B", 0.2474, 0.7227, 0.7388], ["B", 0.2626, 0.0026, 0.8088], ["In", 0.6418, 0.3299, 0.8564], ["O", 0.6669, 0.3068, 0.633], ["B", 0.6525, 0.182, 0.7016], ["O", 0.8212, 0.3176, 0.8817], ["B", 0.8476, 0.6341, 0.6535], ["In", 0.3482, 0.2559, 0.8893], ["O", 0.3106, 0.5055, 0.7823], ["O", 0.2658, 0.0927, 0.6313], ["B", 0.5761, 0.6858, 0.7053], ["O", 0.7182, 0.2171, 0.9267], ["O", 0.6626, 0.2546, 0.8158], ["O", 0.9042, 0.8972, 0.7231], ["O", 0.1425, 0.8884, 0.8166]]}, "structure_after_r2scan": {"lattice_angstrom": [[9.567, 5.524, 0.0], [-9.567, 5.524, 0.0], [0.0, 0.0, 47.107]], "sites_fractional": [["Ga", 0.9937, 0.4954, 0.5939], ["Ga", 0.1589, 0.8302, 0.595], ["Ga", 0.992, 0.9974, 0.5952], ["Ga", 0.1594, 0.3277, 0.5953], ["Ga", 0.3255, 0.6595, 0.5959], ["Ga", 0.3273, 0.1604, 0.5965], ["Ga", 0.4936, 0.4966, 0.5961], ["Ga", 0.6618, 0.8286, 0.5941], ["Ga", 0.4979, 0.9944, 0.5972], ["Ga", 0.6646, 0.3303, 0.5957], ["Ga", 0.8243, 0.6614, 0.5921], ["Ga", 0.833, 0.1632, 0.5969], ["N", 0.1623, 0.6645, 0.5824], ["N", 0.3309, 0.995, 0.5829], ["N", 0.1622, 0.1632, 0.5824], ["N", 0.3257, 0.4945, 0.5811], ["N", 0.4925, 0.826, 0.5825], ["N", 0.4952, 0.3291, 0.5834], ["N", 0.6568, 0.6607, 0.5806], ["N", 0.8265, 0.9963, 0.5812], ["N", 0.6647, 0.1609, 0.583], ["N", 0.8285, 0.495, 0.5805], ["N", 0.993, 0.8317, 0.5814], ["N", 0.9959, 0.3291, 0.5816], ["Ga", 0.1667, 0.6666, 0.5407], ["Ga", 0.3337, 0.9995, 0.5411], ["Ga", 0.1664, 0.1667, 0.5408], ["Ga", 0.3325, 0.4995, 0.5404], ["Ga", 0.4988, 0.8324, 0.5409], ["Ga", 0.4994, 0.3331, 0.5413], ["Ga", 0.6645, 0.6657, 0.5399], ["Ga", 0.8326, 0.0, 0.5404], ["Ga", 0.6668, 0.1655, 0.5413], ["Ga", 0.8326, 0.4987, 0.5398], ["Ga", 0.9993, 0.8339, 0.5402], ["Ga", 0.9996, 0.3322, 0.5405], ["N", 0.0, 0.5, 0.5269], ["N", 0.1667, 0.8333, 0.5269], ["N", 0.0, 0.0, 0.5269], ["N", 0.1667, 0.3333, 0.5269], ["N", 0.3333, 0.6667, 0.5269], ["N", 0.3333, 0.1667, 0.5269], ["N", 0.5, 0.5, 0.5269], ["N", 0.6667, 0.8333, 0.5269], ["N", 0.5, 0.0, 0.5269], ["N", 0.6667, 0.3333, 0.5269], ["N", 0.8333, 0.6667, 0.5269], ["N", 0.8333, 0.1667, 0.5269], ["Ga", 0.0, 0.5, 0.4853], ["Ga", 0.1667, 0.8333, 0.4853], ["Ga", 0.0, 0.0, 0.4853], ["Ga", 0.1667, 0.3333, 0.4853], ["Ga", 0.3333, 0.6667, 0.4853], ["Ga", 0.3333, 0.1667, 0.4853], ["Ga", 0.5, 0.5, 0.4853], ["Ga", 0.6667, 0.8333, 0.4853], ["Ga", 0.5, 0.0, 0.4853], ["Ga", 0.6667, 0.3333, 0.4853], ["Ga", 0.8333, 0.6667, 0.4853], ["Ga", 0.8333, 0.1667, 0.4853], ["N", 0.1667, 0.6667, 0.4718], ["N", 0.3333, 1.0, 0.4718], ["N", 0.1667, 0.1667, 0.4718], ["N", 0.3333, 0.5, 0.4718], ["N", 0.5, 0.8333, 0.4718], ["N", 0.5, 0.3333, 0.4718], ["N", 0.6667, 0.6667, 0.4718], ["N", 0.8333, 1.0, 0.4718], ["N", 0.6667, 0.1667, 0.4718], ["N", 0.8333, 0.5, 0.4718], ["N", 0.0, 0.8333, 0.4718], ["N", 1.0, 0.3333, 0.4718], ["Ga", 0.1667, 0.6667, 0.4302], ["Ga", 0.3333, 1.0, 0.4302], ["Ga", 0.1667, 0.1667, 0.4302], ["Ga", 0.3333, 0.5, 0.4302], ["Ga", 0.5, 0.8333, 0.4302], ["Ga", 0.5, 0.3333, 0.4302], ["Ga", 0.6667, 0.6667, 0.4302], ["Ga", 0.8333, 1.0, 0.4302], ["Ga", 0.6667, 0.1667, 0.4302], ["Ga", 0.8333, 0.5, 0.4302], ["Ga", 0.0, 0.8333, 0.4302], ["Ga", 1.0, 0.3333, 0.4302], ["N", 0.0, 0.5, 0.4166], ["N", 0.1667, 0.8333, 0.4166], ["N", 0.0, 0.0, 0.4166], ["N", 0.1667, 0.3333, 0.4166], ["N", 0.3333, 0.6667, 0.4166], ["N", 0.3333, 0.1667, 0.4166], ["N", 0.5, 0.5, 0.4166], ["N", 0.6667, 0.8333, 0.4166], ["N", 0.5, 0.0, 0.4166], ["N", 0.6667, 0.3333, 0.4166], ["N", 0.8333, 0.6667, 0.4166], ["N", 0.8333, 0.1667, 0.4166], ["Ga", 0.0, 0.5, 0.3751], ["Ga", 0.1667, 0.8333, 0.3751], ["Ga", 0.0, 0.0, 0.3751], ["Ga", 0.1667, 0.3333, 0.3751], ["Ga", 0.3333, 0.6667, 0.3751], ["Ga", 0.3333, 0.1667, 0.3751], ["Ga", 0.5, 0.5, 0.3751], ["Ga", 0.6667, 0.8333, 0.3751], ["Ga", 0.5, 0.0, 0.3751], ["Ga", 0.6667, 0.3333, 0.3751], ["Ga", 0.8333, 0.6667, 0.3751], ["Ga", 0.8333, 0.1667, 0.3751], ["N", 0.1667, 0.6667, 0.3615], ["N", 0.3333, 1.0, 0.3615], ["N", 0.1667, 0.1667, 0.3615], ["N", 0.3333, 0.5, 0.3615], ["N", 0.5, 0.8333, 0.3615], ["N", 0.5, 0.3333, 0.3615], ["N", 0.6667, 0.6667, 0.3615], ["N", 0.8333, 1.0, 0.3615], ["N", 0.6667, 0.1667, 0.3615], ["N", 0.8333, 0.5, 0.3615], ["N", 0.0, 0.8333, 0.3615], ["N", 1.0, 0.3333, 0.3615], ["H", 0.3333, 1.0, 0.3398], ["H", 0.1667, 0.1667, 0.3398], ["H", 0.3333, 0.5, 0.3398], ["H", 0.5, 0.8333, 0.3398], ["H", 0.6667, 0.6667, 0.3398], ["H", 0.6667, 0.1667, 0.3398], ["H", 0.8333, 0.5, 0.3398], ["H", 0.0, 0.8333, 0.3398], ["H", 1.0, 0.3333, 0.3398], ["Ga", 0.0078, 0.5082, 0.0008], ["Ga", 0.1666, 0.8304, 0.9992], ["Ga", 0.0076, 0.0045, 0.0001], ["Ga", 0.1631, 0.334, 0.9972], ["Ga", 0.3392, 0.6737, 0.9998], ["Ga", 0.3343, 0.1656, 0.0001], ["Ga", 0.5005, 0.5015, 0.0042], ["Ga", 0.6751, 0.8367, 0.9992], ["Ga", 0.5122, 0.0086, 0.9988], ["Ga", 0.6697, 0.333, 0.0019], ["Ga", 0.8357, 0.6654, 0.0006], ["Ga", 0.8568, 0.1771, 0.0002], ["N", 0.1745, 0.6728, 0.0147], ["N", 0.3381, 0.9993, 0.012], ["N", 0.1709, 0.1728, 0.0134], ["N", 0.332, 0.5027, 0.0132], ["N", 0.5098, 0.8403, 0.0124], ["N", 0.5009, 0.3312, 0.0143], ["N", 0.6707, 0.6691, 0.0142], ["N", 0.8405, 0.0025, 0.0132], ["N", 0.6817, 0.1715, 0.0136], ["N", 0.836, 0.5002, 0.014], ["N", 0.002, 0.8347, 0.0136], ["N", 0.01, 0.3469, 0.0154], ["Ga", 0.1677, 0.6675, 0.0553], ["Ga", 0.3337, 0.9991, 0.0543], ["Ga", 0.167, 0.1683, 0.0548], ["Ga", 0.331, 0.5, 0.0548], ["Ga", 0.5014, 0.8344, 0.0544], ["Ga", 0.4997, 0.3322, 0.0556], ["Ga", 0.6681, 0.668, 0.0554], ["Ga", 0.8342, 0.0002, 0.0548], ["Ga", 0.6692, 0.167, 0.055], ["Ga", 0.8342, 0.5001, 0.0553], ["Ga", 0.0004, 0.8336, 0.0549], ["Ga", 0.0017, 0.3354, 0.0557], ["N", 0.0, 0.5, 0.0687], ["N", 0.1667, 0.8333, 0.0687], ["N", 0.0, 0.0, 0.0687], ["N", 0.1667, 0.3333, 0.0687], ["N", 0.3333, 0.6667, 0.0687], ["N", 0.3333, 0.1667, 0.0687], ["N", 0.5, 0.5, 0.0687], ["N", 0.6667, 0.8333, 0.0687], ["N", 0.5, 0.0, 0.0687], ["N", 0.6667, 0.3333, 0.0687], ["N", 0.8333, 0.6667, 0.0687], ["N", 0.8333, 0.1667, 0.0687], ["Ga", 0.0, 0.5, 0.1103], ["Ga", 0.1667, 0.8333, 0.1103], ["Ga", 0.0, 0.0, 0.1103], ["Ga", 0.1667, 0.3333, 0.1103], ["Ga", 0.3333, 0.6667, 0.1103], ["Ga", 0.3333, 0.1667, 0.1103], ["Ga", 0.5, 0.5, 0.1103], ["Ga", 0.6667, 0.8333, 0.1103], ["Ga", 0.5, 0.0, 0.1103], ["Ga", 0.6667, 0.3333, 0.1103], ["Ga", 0.8333, 0.6667, 0.1103], ["Ga", 0.8333, 0.1667, 0.1103], ["N", 0.1667, 0.6667, 0.1239], ["N", 0.3333, 1.0, 0.1239], ["N", 0.1667, 0.1667, 0.1239], ["N", 0.3333, 0.5, 0.1239], ["N", 0.5, 0.8333, 0.1239], ["N", 0.5, 0.3333, 0.1239], ["N", 0.6667, 0.6667, 0.1239], ["N", 0.8333, 1.0, 0.1239], ["N", 0.6667, 0.1667, 0.1239], ["N", 0.8333, 0.5, 0.1239], ["N", 0.0, 0.8333, 0.1239], ["N", 1.0, 0.3333, 0.1239], ["Ga", 0.1667, 0.6667, 0.1654], ["Ga", 0.3333, 1.0, 0.1654], ["Ga", 0.1667, 0.1667, 0.1654], ["Ga", 0.3333, 0.5, 0.1654], ["Ga", 0.5, 0.8333, 0.1654], ["Ga", 0.5, 0.3333, 0.1654], ["Ga", 0.6667, 0.6667, 0.1654], ["Ga", 0.8333, 1.0, 0.1654], ["Ga", 0.6667, 0.1667, 0.1654], ["Ga", 0.8333, 0.5, 0.1654], ["Ga", 0.0, 0.8333, 0.1654], ["Ga", 1.0, 0.3333, 0.1654], ["N", 0.0, 0.5, 0.179], ["N", 0.1667, 0.8333, 0.179], ["N", 0.0, 0.0, 0.179], ["N", 0.1667, 0.3333, 0.179], ["N", 0.3333, 0.6667, 0.179], ["N", 0.3333, 0.1667, 0.179], ["N", 0.5, 0.5, 0.179], ["N", 0.6667, 0.8333, 0.179], ["N", 0.5, 0.0, 0.179], ["N", 0.6667, 0.3333, 0.179], ["N", 0.8333, 0.6667, 0.179], ["N", 0.8333, 0.1667, 0.179], ["Ga", 0.0, 0.5, 0.2205], ["Ga", 0.1667, 0.8333, 0.2205], ["Ga", 0.0, 0.0, 0.2205], ["Ga", 0.1667, 0.3333, 0.2205], ["Ga", 0.3333, 0.6667, 0.2205], ["Ga", 0.3333, 0.1667, 0.2205], ["Ga", 0.5, 0.5, 0.2205], ["Ga", 0.6667, 0.8333, 0.2205], ["Ga", 0.5, 0.0, 0.2205], ["Ga", 0.6667, 0.3333, 0.2205], ["Ga", 0.8333, 0.6667, 0.2205], ["Ga", 0.8333, 0.1667, 0.2205], ["N", 0.1667, 0.6667, 0.2341], ["N", 0.3333, 1.0, 0.2341], ["N", 0.1667, 0.1667, 0.2341], ["N", 0.3333, 0.5, 0.2341], ["N", 0.5, 0.8333, 0.2341], ["N", 0.5, 0.3333, 0.2341], ["N", 0.6667, 0.6667, 0.2341], ["N", 0.8333, 1.0, 0.2341], ["N", 0.6667, 0.1667, 0.2341], ["N", 0.8333, 0.5, 0.2341], ["N", 0.0, 0.8333, 0.2341], ["N", 1.0, 0.3333, 0.2341], ["H", 0.3333, 1.0, 0.2558], ["H", 0.1667, 0.1667, 0.2558], ["H", 0.3333, 0.5, 0.2558], ["H", 0.5, 0.8333, 0.2558], ["H", 0.6667, 0.6667, 0.2558], ["H", 0.6667, 0.1667, 0.2558], ["H", 0.8333, 0.5, 0.2558], ["H", 0.0, 0.8333, 0.2558], ["H", 1.0, 0.3333, 0.2558], ["O", 0.7401, 0.9378, 0.7659], ["O", 0.9322, 0.6687, 0.7208], ["O", 0.1037, 0.7947, 0.6323], ["B", 0.782, 0.2388, 0.8079], ["B", 0.9224, 0.0733, 0.6476], ["O", 0.3522, 0.7866, 0.9141], ["In", 0.8522, 0.7789, 0.7017], ["O", 0.3827, 0.14, 0.6802], ["O", 0.0467, 0.4933, 0.6796], ["B", 0.5119, 0.4676, 0.8347], ["O", 0.5849, 0.3641, 0.6746], ["O", 0.9285, 0.7735, 0.6623], ["O", 0.4873, 0.3704, 0.8549], ["O", 0.9171, 0.3142, 0.8145], ["O", 0.6475, 0.6249, 0.7702], ["O", 0.5677, 0.46, 0.8096], ["O", 0.7962, 0.5284, 0.8491], ["B", 0.0146, 0.4499, 0.8232], ["B", 0.2184, 0.7408, 0.904], ["In", 0.7819, 0.7951, 0.797], ["B", 0.1332, 0.2192, 0.8581], ["In", 0.3509, 0.966, 0.865], ["O", 0.3808, 0.7371, 0.7357], ["O", 0.1232, 0.8749, 0.74], ["O", 0.0389, 0.4476, 0.8552], ["O", 0.1624, 0.6977, 0.7247], ["B", 0.4518, 0.2816, 0.6834], ["O", 0.221, 0.0488, 0.8775], ["In", 0.6615, 0.4968, 0.9371], ["B", 0.9689, 0.3811, 0.88], ["B", 0.4857, 0.693, 0.8287], ["B", 0.0911, 0.6548, 0.9494], ["O", 0.7187, 0.8389, 0.9611], ["In", 0.2585, 0.6533, 0.6862], ["O", 0.6491, 0.6958, 0.6759], ["In", 0.5057, 0.203, 0.7873], ["In", 0.0758, 0.2816, 0.9312], ["O", 0.5796, 0.215, 0.721], ["O", 0.8342, 0.6368, 0.9618], ["In", 0.0504, 0.3089, 0.674], ["In", 0.079, 0.1132, 0.7982], ["O", 0.4747, 0.5671, 0.8406], ["O", 0.0376, 0.5283, 0.9622], ["B", 0.0672, 0.7442, 0.7272], ["In", 0.9306, 0.8129, 0.9358], ["B", 0.3726, 0.4543, 0.6989], ["O", 0.9831, 0.5603, 0.8164], ["B", 0.4557, 0.8796, 0.6568], ["O", 0.5124, 0.9692, 0.6353], ["O", 0.5065, 0.4995, 0.9651], ["O", 0.1668, 0.1556, 0.9234], ["O", 0.6452, 0.3105, 0.9621], ["B", 0.6472, 0.7592, 0.938], ["O", 0.3739, 0.3352, 0.6952], ["O", 0.4785, 0.5701, 0.713], ["B", 0.2081, 0.4874, 0.7847], ["B", 0.3924, 0.4267, 0.9474], ["O", 0.3065, 0.6087, 0.6355], ["O", 0.1183, 0.434, 0.7613], ["O", 0.1191, 0.7814, 0.9613], ["B", 0.3153, 0.4871, 0.6363], ["In", 0.0857, 0.7664, 0.7931], ["O", 0.26, 0.4648, 0.6912], ["O", 0.2371, 0.7451, 0.7737], ["O", 0.5234, 0.8085, 0.6692], ["O", 0.8823, 0.6914, 0.8102], ["O", 0.7406, 0.1233, 0.791], ["O", 0.402, 0.0567, 0.8234], ["O", 0.2612, 0.3946, 0.9559], ["B", 0.6165, 0.7773, 0.6565], ["B", 0.9671, 0.5028, 0.6578], ["O", 0.304, 0.1507, 0.9614], ["O", 0.8848, 0.1622, 0.6349], ["O", 0.9854, 0.2773, 0.7226], ["O", 0.6816, 0.8206, 0.6324], ["O", 0.2215, 0.3304, 0.8761], ["B", 0.0312, 0.9206, 0.747], ["O", 0.1009, 0.6608, 0.9198], ["O", 0.987, 0.2127, 0.9698], ["B", 0.0798, 0.0048, 0.8827], ["O", 0.0251, 0.1844, 0.7627], ["O", 0.1874, 0.3576, 0.6361], ["O", 0.9829, 0.4673, 0.6319], ["O", 0.5802, 0.7688, 0.8082], ["O", 0.7192, 0.2463, 0.6781], ["O", 0.1542, 0.2521, 0.8304], ["O", 0.712, 0.7037, 0.9216], ["B", 0.5739, 0.1077, 0.7375], ["O", 0.0476, 0.3972, 0.9026], ["O", 0.992, 0.8884, 0.8965], ["In", 0.5108, 0.7062, 0.7623], ["B", 0.0709, 0.8537, 0.6534], ["B", 0.7554, 0.3073, 0.9071], ["B", 0.0492, 0.3046, 0.749], ["B", 0.4055, 0.7469, 0.9367], ["O", 0.7704, 0.6078, 0.6287], ["O", 0.3908, 0.7182, 0.8411], ["O", 0.0374, 0.0919, 0.8695], ["O", 0.5066, 0.0527, 0.7609], ["O", 0.0519, 0.9961, 0.961], ["O", 0.8586, 0.0056, 0.81], ["O", 0.5638, 0.0609, 0.9612], ["O", 0.8724, 0.542, 0.666], ["In", 0.8512, 0.0577, 0.7275], ["B", 0.7809, 0.0267, 0.7892], ["O", 0.9327, 0.0895, 0.6779], ["O", 0.2067, 0.7724, 0.8767], ["O", 0.1541, 0.4918, 0.8115], ["O", 0.6732, 0.0863, 0.7195], ["O", 0.439, 0.4903, 0.6338], ["In", 0.2569, 0.5105, 0.8529], ["B", 0.6398, 0.1906, 0.9508], ["O", 0.5195, 0.7355, 0.9294], ["O", 0.9969, 0.9091, 0.7751], ["O", 0.28, 0.1257, 0.793], ["O", 0.4401, 0.4041, 0.9218], ["O", 0.3405, 0.7124, 0.9619], ["B", 0.5939, 0.4892, 0.7805], ["B", 0.6576, 0.3086, 0.6607], ["B", 0.8776, 0.5854, 0.8272], ["O", 0.1543, 0.962, 0.6704], ["O", 0.4978, 0.1589, 0.8816], ["B", 0.2786, 0.0738, 0.6604], ["O", 0.9746, 0.0024, 0.634], ["O", 0.3345, 0.8453, 0.6704], ["O", 0.5733, 0.3822, 0.7643], ["O", 0.7124, 0.402, 0.9051], ["B", 0.1783, 0.101, 0.9489], ["O", 0.6785, 0.7863, 0.7215], ["B", 0.264, 0.7319, 0.7464], ["B", 0.2756, 0.0338, 0.8135], ["In", 0.6532, 0.3254, 0.8577], ["O", 0.6679, 0.3004, 0.6333], ["B", 0.6663, 0.1942, 0.7032], ["O", 0.8232, 0.3016, 0.8813], ["B", 0.8524, 0.6343, 0.6504], ["In", 0.361, 0.2496, 0.8918], ["O", 0.3451, 0.5342, 0.7828], ["O", 0.2922, 0.1199, 0.6338], ["B", 0.5922, 0.6847, 0.703], ["O", 0.7289, 0.2123, 0.9276], ["O", 0.6808, 0.2692, 0.8156], ["O", 0.9721, 0.9581, 0.7259], ["O", 0.1534, 0.9237, 0.8227]]}, "definitions": "The barrier for holes is the channel's valence edge less the insulator's, and that for electrons is the insulator's conduction edge less the channel's. By our own rule, the glass's valence edge passes over one filled level for every 20 anions, which in oxides usually puts it 0.2 to 0.7 eV under the highest, and with nitrogen can put it further. Its conduction edge passes over up to as many empty levels that are spread over fewer than ten atoms.", "run_times": ["r²SCAN and HSE06 on the channel's crystal (4 atoms): 11 s on 16 vCPUs (Intel Xeon).", "melt, quench and vibrations of the glass with PET-MAD, 6 runs (125 atoms): 3,829 to 4,090 s each on 4 vCPUs (AMD EPYC).", "r²SCAN relaxation of the glass in the DFT code, 6 runs (125 atoms): 178 to 746 s each on 16 vCPUs (AMD EPYC).", "levels of the glass in the DFT code, once with HSE06 and twice with dielectric-dependent PBE0, 6 runs (125 atoms): 218 to 425 s each on 16 vCPUs (AMD EPYC, Intel Xeon).", "melt and quench of the insulator on the channel with PET-MAD, 10 runs (312 atoms): 775 to 1,679 s each on 16 vCPUs (AMD EPYC, Intel Xeon).", "r²SCAN relaxation of the stack in the DFT code, 10 runs (402 atoms): 440 to 1,027 s each on 16 vCPUs (AMD EPYC, Intel Xeon)."]}